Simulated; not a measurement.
{"formula": "Tm2ZnS4", "space_group": "Pnma", "property": "relaxed structure and ground state", "method": {"name": "vdW-DF2", "program": "VASP 6.6.1", "in_general": "The crystal is relaxed with density functional theory in VASP, a plane-wave PAW code, using vdW-DF2, a nonlocal van der Waals functional, with spin. DFT starts from a learned potential's guess (PET-MAD or PET-OMat) where that lies near the starting structure, and from the starting structure too where the guess goes far. A few collinear magnetic orders are tried wherever a moment survives, and the relaxation keeps the starting symmetry unless such an order lowers it. All this is at 0 K, for perfectly ordered crystals, without zero-point energy, spin–orbit coupling or a Hubbard U. VASP gives the energies, forces and stresses, and our own optimiser moves the atoms and the cell, with the stress corrected for the finite cutoff.", "caveats": ["Tm's empty 4f level may really lie below the conduction band, and narrow the gap.", "Holding 4f in the core can leave false steps in formation energy against La and Lu, which keep it in the valence. We haven't measured them in vdW-DF2. A frozen 4f shell overstates the lanthanides' contraction. In our r²SCAN tests against measured cells, insulators' volumes were typically 2% too large with Pr or Nd and 1 to 2% too small with Dy to Tm, against 0.5% too large with Y, La or Lu.", "Our PAW files hold the 4f electrons of Tm in the core, as those of a trivalent ion, so its 4f moments and levels are left out unless a method treats that shell by name."]}, "notes": ["Tm is calculated as trivalent, with its 4f electrons held in the core, so their moment and levels are left out."], "structure": {"cell": {"a": 13.628, "b": 7.922, "c": 6.431}, "sites": [["Tm", "4a", 0, 0, 0], ["Tm", "4c", 0.2323, 0.25, 0.4962], ["Zn", "4c", 0.4071, 0.25, 0.9188], ["S", "4c", 0.0708, 0.25, 0.7455], ["S", "4c", 0.4092, 0.25, 0.2816], ["S", "8d", 0.1681, 0.5109, 0.2428]], "relaxed_in": "vdW-DF2", "starting_structure": "a measured one from the Crystallography Open Database", "before_relaxation": {"space_group": "Pnma", "cell": {"a": 13.308, "b": 7.769, "c": 6.285}, "sites": [["Tm", "4a", 0, 0, 0], ["Tm", "4c", 0.2335, 0.25, 0.4944], ["Zn", "4c", 0.4074, 0.25, 0.9141], ["S", "4c", 0.0703, 0.25, 0.745], ["S", "4c", 0.41, 0.25, 0.279], ["S", "8d", 0.1682, 0.5129, 0.2421]]}}, "values": {"volume_Å3_per_atom": 24.8, "density_g_per_cm3": 5.08, "formation_energy_eV_per_atom": -1.876, "band_gap_eV": 2.43, "least_direct_gap_eV": 2.43, "magnetic_order_without_4f_moments": "none"}, "measured": ["Measured at an unlisted temperature: a = 13.308 Å, b = 7.769 Å and c = 6.285 Å (Lemoine et al., Acta Crystallographica C, 1990; COD 9007748). The relaxed volume is 6.8% larger. In the measured cell, the relaxed fractional coordinates put every atom within 0.03 Å of its measured place."], "notes_on_the_results": {"notes": ["Relaxed Tm₂ZnS₄: space group Pnma, 28 atoms in the primitive cell, 24.80 Å³ per atom, 5.08 g/cm³", "Neighbours: Tm1 has 6 S (2 at 2.72, 2 at 2.74 and 2 at 2.77 Å) [TmS₆ octahedron, angles 84 to 96°]. Tm2 has 6 S at 2.72 to 2.82 Å [TmS₆ octahedron, angles 82 to 96°]. Zn has 4 S (1 at 2.33, 2 at 2.43 and 1 at 2.47 Å) [ZnS₄ tetrahedron, angles 100 to 118°]. S1 has 1 Zn at 2.47 Å and 3 Tm (1 at 2.72 and 2 at 2.74 Å). S2 has 1 Zn at 2.33 Å and 3 Tm (2 at 2.72 and 1 at 2.78 Å). S3 has 1 Zn at 2.43 Å and 3 Tm (2 at 2.77 and 1 at 2.82 Å). The shortest Tm–Zn distance is 3.57 Å and Tm–Tm 3.96 Å.", "Formation energy: −1.876 eV per atom, from hcp Tm (space group P6_3/mmc), hcp Zn (space group P6_3/mmc) and orthorhombic S₈ (space group Fddd).", "Holding 4f in the core can leave false steps in formation energy against La and Lu, which keep it in the valence. We haven't measured them in vdW-DF2. A frozen 4f shell overstates the lanthanides' contraction. In our r²SCAN tests against measured cells, insulators' volumes were typically 2% too large with Pr or Nd and 1 to 2% too small with Dy to Tm, against 0.5% too large with Y, La or Lu. Tm's empty 4f level may really lie below the conduction band, and narrow the gap.", "Magnetism: no moments survive from a start with parallel spins. Tm's 4f moment is left out, since its 4f electrons are held in the core.", "Band gap (vdW-DF2): 2.43 eV, direct, at Γ."]}, "run_times": {"this_calculation": ["The learned potential PET-OMat, first guess at the structure, which DFT may not use (28 atoms): 7 s on 4 vCPUs (Intel Xeon).", "VASP, vdW-DF2 single point, 2 runs (28 atoms): 1.7 min (8 k-points, spin-polarised, light settings) and 2.4 min (36 k-points) on 32 vCPUs.", "The learned potential PET-OMat, finite-difference Hessian to precondition DFT's relaxation (28 atoms): 9 s on 4 vCPUs (Intel Xeon).", "VASP, vdW-DF2 relaxation (28 atoms, 8 k-points, 4 steps): 5.1 min on 32 vCPUs (Intel Xeon).", "VASP, vdW-DF2 single point with band energies (28 atoms, 18 k-points, bands at 40 k-points): 5.7 min on 32 vCPUs (Intel Xeon).", "Together these used 8.0 vCPU-hours."]}}